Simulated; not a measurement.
{"title": "BCl₃(g) → BCl₂* + Cl*, at two bonded surface atoms (bare Ge and bare Ge) on otherwise H-covered Ge(110)", "sort": "dissociative adsorption", "process": "epitaxy on Ge from the vapour, or its doping, pretreatment or contamination", "equation": "BCl₃(g) → BCl₂* + Cl*", "surface": "H-covered Ge(110): unreconstructed. Each dangling bond bears H, except at the reacting site. The site is two bonded surface atoms (Ge and Ge), which are bare. What it costs to uncover a site isn't counted. In the equation, * marks a group on the surface.", "molecules": ["boron trichloride"], "series": [{"series": "dissociative adsorption, as the reaction changes (crystal: Ge; face: (110); cover of the other sites: H; at two bonded surface atoms (bare Ge and bare Ge))", "what_changes": "the reaction", "here": "BCl₃(g) → BCl₂* + Cl*"}, {"series": "dissociative adsorption, as the crystal changes (reaction: BCl₃(g) → BCl₂* + Cl*; face: (110); cover of the other sites: H; site: two bonded surface atoms)", "what_changes": "the crystal", "here": "Ge, at two bonded surface atoms (bare Ge and bare Ge)"}, {"series": "dissociative adsorption, as the face changes (reaction: BCl₃(g) → BCl₂* + Cl*; crystal: Ge; cover of the other sites: H)", "what_changes": "the face", "here": "(110), at two bonded surface atoms (bare Ge and bare Ge)"}], "method": {"slab": "The slab has 5 atomic layers, and was built at the bulk's r²SCAN+rVV10 lattice constants. Its lowest layer is held, as is the underside's ending of H. The top's reconstruction and cover were chosen, and weren't tested against others. For this record DFT relaxed all but the 24 held atoms of the slab's 82 (Ge₆₀H₂₂), in a periodic cell of 12.00 by 11.31 Å at 90° (1.36 nm²) that is 25 Å high.", "dft": "Plane-wave PAW DFT in our DFT code, with a cutoff of 510 eV (around which the plane waves fade out), a 2×2 mesh of k-points shifted from Γ by 0.5 and 0.5 of a step, Gaussian smearing of 0.02 eV and a dipole correction. Each gas is one molecule in a box, at the same cutoff. Structures were converged on r²SCAN+rVV10's own forces, to 0.03 eV/Å unless a doubt says otherwise, by our optimiser, in which a learned potential only chooses the next point. Each energy is then a single point with a search for lower electronic states, magnetic ones included. The values in HSE06-D3(BJ), rev-vdW-DF2 and RPBE are such single points on r²SCAN+rVV10's structures, and not those methods' own minima or saddles. RPBE has no dispersion term, so can put a state that dispersion binds, as it does a large adsorbed molecule, far too high.", "search": "Paths were searched with the potential PET-MAD (PET-MAD-S 1.6, learned from r²SCAN without spin), with D3(BJ) added. From 2 choices of reacting atoms it relaxed 310 poses with the bonds half made, tried to climb from 28 of them to saddles, and drove the bonds from 30 other starts, and found 57 paths, repeats included. 2 of the lowest paths were then tried in DFT. The record gives one that runs downhill from the gas if there is one, and otherwise the lowest, preferring those without side reactions. Each saddle has a negative curvature in DFT, and was followed down on both sides. A lower path, or another reaction altogether, may exist. Any barrier between the gas and the path's start wasn't searched for in DFT.", "clusters": "A value “on a cluster” is the slab's in HSE06-D3(BJ), plus the named method's less HSE06-D3(BJ)'s on H12BCl3Ge6, which is cut from each structure around the reacting atoms, with H on its 10 cut bonds. A gas is its own cluster. Those runs are our DFT code's, all-electron and scalar-relativistic, with the functionals in x2c-TZVPPall with added diffuse functions, and with no counterpoise correction. Whatever the cluster leaves out, such as most of a molecule's binding by dispersion, stays the hybrid's. As a test of the cut, the change from r²SCAN+rVV10 to HSE06-D3(BJ) in the reaction energy differs by 0.09 eV between cluster and slab, or 6% of that value.", "zero_point_terms": "They are harmonic, from the vibrations of 12 atoms at and around the reacting bonds, with all the others held. Each is for r²SCAN+rVV10's own states, and needn't suit a method whose value is between others.", "warnings": "The optimiser's points go through the program's interface for dynamics, which can warn of a trajectory's energy whenever the search jumps to an unrelated structure. A real change of electronic state at a given structure shows against its single point, and is then listed as a doubt."}, "known_errors": ["This sort of step missed our check against measurements. Against 3 measured activation energies of hydrides' and HCl's sticking on Si(001) and Ge(001), with zero-point terms added and the lowest of our mechanisms for each, r²SCAN+rVV10 was off by 0.33 eV on average (98% of their mean size), and too low in each. On the same structures the error was 0.26 eV (77%) in HSE06-D3(BJ), 0.21 eV (62%) in rev-vdW-DF2, 0.19 eV (57%) in RPBE. An apparent activation energy of sticking is only a rough measure of the saddle's energy from the gas.", "In 94 random steps of this kind, a second search with two to four times the tries found a path more than 0.1 eV lower, or one with no barrier, in 6, where barriers averaged 1.0 eV. Six slower ones hadn't ended, and neither search can find a mechanism that wasn't among its routes.", "On our structures, mostly of non-metals, VASP's single points repeated 133 of r²SCAN+rVV10's barriers to 0.008 eV on average (1% of their mean size), and 159 reaction energies to 0.012 eV (1%). A finer k-mesh moved such values by under 0.01 eV on average (under 1%), and by 0.17 eV at most.", "Energies are electronic ones, extrapolated to no smearing, with no zero-point, thermal or entropy terms and no spin–orbit coupling. They hold for this slab and coverage, and the slab's size wasn't varied for this case."], "doubts": ["Some of these results are doubtful; see the notes after them."], "reacting_bonds": {"site_and_mechanism": "BCl₂ goes to a surface Ge atom and Cl to the other", "bonds_to_form": ["B83–Ge8", "Cl84–Ge4"], "bonds_to_break": ["B83–Cl84"]}, "outcome": "One saddle was found on the path.", "values": [{"quantity": "barrier", "definition": "The energy of the saddle less that of the adsorbed complex. The path itself starts 0.07 eV above the latter, and no barrier between those two was calculated.", "eV": {"r²SCAN+rVV10": 0.07, "HSE06-D3(BJ)": 0.07, "rev-vdW-DF2": 0.07, "RPBE": 0.0, "ωB97M-V on a cluster": 0.13}, "agreement": "The slab's 3 methods with dispersion span 0.00 eV.", "zero_point_term_to_add_eV": {"r²SCAN+rVV10": -0.01}}, {"quantity": "saddle's energy from the gas", "definition": "The energy of the saddle less that of the reactants apart. It's negative where the saddle lies below the gas's level.", "eV": {"r²SCAN+rVV10": -0.28, "HSE06-D3(BJ)": -0.4, "rev-vdW-DF2": -0.25, "RPBE": 0.23, "ωB97M-V on a cluster": -0.33}, "agreement": "The slab's 3 methods with dispersion agree on the sign, and span 0.15 eV, or 54% of r²SCAN+rVV10's value. RPBE, without dispersion, has the opposite sign to r²SCAN+rVV10.", "zero_point_term_to_add_eV": {"r²SCAN+rVV10": 0.0}}, {"quantity": "reverse barrier", "definition": "The energy of the saddle less that of the path's end.", "eV": {"r²SCAN+rVV10": 1.19, "HSE06-D3(BJ)": 1.22, "rev-vdW-DF2": 0.83, "RPBE": 0.55, "ωB97M-V on a cluster": 1.28}, "agreement": "The slab's 3 methods with dispersion span 0.39 eV, or 33% of r²SCAN+rVV10's value.", "zero_point_term_to_add_eV": {"r²SCAN+rVV10": -0.03}}, {"quantity": "largest rise", "definition": "Each method's own largest rise from one state to a later one, between the reactants and the products, among the states that it calculated. In r²SCAN+rVV10 it's from the adsorbed complex to the saddle.", "eV": {"r²SCAN+rVV10": 0.07, "HSE06-D3(BJ)": 0.07, "rev-vdW-DF2": 0.07, "RPBE": 0.23, "ωB97M-V on a cluster": 0.13}, "agreement": "The slab's 3 methods with dispersion span 0.00 eV.", "zero_point_term_to_add_eV": {"r²SCAN+rVV10": -0.01}}, {"quantity": "adsorption energy", "definition": "The energy of the adsorbed complex less that of the reactants apart. It's negative where the gas binds, before it reacts. Only places near the reacting sites were searched.", "eV": {"r²SCAN+rVV10": -0.35, "HSE06-D3(BJ)": -0.47, "rev-vdW-DF2": -0.32, "RPBE": 0.23, "ωB97M-V on a cluster": -0.46}, "agreement": "The slab's 3 methods with dispersion agree on the sign, and span 0.15 eV, or 43% of r²SCAN+rVV10's value. RPBE, without dispersion, has the opposite sign to r²SCAN+rVV10.", "zero_point_term_to_add_eV": {"r²SCAN+rVV10": 0.01}}, {"quantity": "reaction energy", "definition": "The energy of the path's end less that of the reactants apart. It's negative where the step releases energy. The product is the minimum in which this path ends, and may not be the lowest.", "eV": {"r²SCAN+rVV10": -1.48, "HSE06-D3(BJ)": -1.62, "rev-vdW-DF2": -1.08, "RPBE": -0.31, "ωB97M-V on a cluster": -1.62}, "agreement": "The slab's 3 methods with dispersion agree on the sign, and span 0.54 eV, or 36% of r²SCAN+rVV10's value. RPBE, without dispersion, has the same sign as r²SCAN+rVV10.", "zero_point_term_to_add_eV": {"r²SCAN+rVV10": 0.03}}], "rate_constants": {"about": "log₁₀ of rates in s⁻¹ over one saddle at one site, by harmonic transition-state theory. Each takes its method's energies, and r²SCAN+rVV10's quantum vibrations of the atoms that the zero-point terms cover, with those under 50 cm⁻¹ raised to that. The spread is that of the methods with dispersion. It isn't the whole error, since tunnelling, other paths, anharmonic motion and the other atoms' entropy are left out. None is given where a barrier is too low for the theory, or from a molecule that the method binds by under 3kT. They haven't been checked against measurements, and aren't rates of growth or etching.", "tables": [{"of": "From the gas over the saddle. It's for a free site and an ideal gas at 1 Torr, and holds while adsorbed molecules mostly desorb again. None is given where they would mostly fill the site.", "rates": [{"celsius": 300, "log10_per_second": {"r²SCAN+rVV10": 3.6, "HSE06-D3(BJ)": null, "rev-vdW-DF2": 3.3, "RPBE": -0.9, "ωB97M-V on a cluster": 4.0}}, {"celsius": 400, "log10_per_second": {"r²SCAN+rVV10": 3.4, "HSE06-D3(BJ)": 4.3, "rev-vdW-DF2": 3.1, "RPBE": -0.5, "ωB97M-V on a cluster": 3.7}, "spread_in_decades": 1.2}, {"celsius": 500, "log10_per_second": {"r²SCAN+rVV10": 3.2, "HSE06-D3(BJ)": 4.0, "rev-vdW-DF2": 3.0, "RPBE": -0.2, "ωB97M-V on a cluster": 3.5}, "spread_in_decades": 1.0}]}, {"of": "From the adsorbed complex over the saddle. The molecule can desorb instead, so this doesn't rank gases by how readily they react.", "rates": [{"celsius": 300, "log10_per_second": {"r²SCAN+rVV10": 11.4, "HSE06-D3(BJ)": 11.4, "rev-vdW-DF2": 11.5, "RPBE": null, "ωB97M-V on a cluster": 10.9}, "spread_in_decades": 0.6}, {"celsius": 400, "log10_per_second": {"r²SCAN+rVV10": 11.5, "HSE06-D3(BJ)": 11.5, "rev-vdW-DF2": 11.5, "RPBE": null, "ωB97M-V on a cluster": 11.1}, "spread_in_decades": 0.4}, {"celsius": 500, "log10_per_second": {"r²SCAN+rVV10": 11.6, "HSE06-D3(BJ)": 11.6, "rev-vdW-DF2": 11.6, "RPBE": null, "ωB97M-V on a cluster": 11.2}, "spread_in_decades": 0.4}]}, {"of": "Backwards from the path's end over the saddle.", "rates": [{"celsius": 300, "log10_per_second": {"r²SCAN+rVV10": 2.7, "HSE06-D3(BJ)": 2.5, "rev-vdW-DF2": 5.8, "RPBE": 8.3, "ωB97M-V on a cluster": 1.9}, "spread_in_decades": 3.9}, {"celsius": 400, "log10_per_second": {"r²SCAN+rVV10": 4.2, "HSE06-D3(BJ)": 4.1, "rev-vdW-DF2": 6.9, "RPBE": 9.1, "ωB97M-V on a cluster": 3.6}, "spread_in_decades": 3.3}, {"celsius": 500, "log10_per_second": {"r²SCAN+rVV10": 5.4, "HSE06-D3(BJ)": 5.2, "rev-vdW-DF2": 7.7, "RPBE": 9.6, "ωB97M-V on a cluster": 4.8}, "spread_in_decades": 2.9}]}]}, "notes": ["In the potential, 1 of the 57 paths that were found reached the product with no saddle."], "states": {"about": "All of these are r²SCAN+rVV10's, unless a key names another method. An atom's number is its place in the cell, and a bonded neighbour is any atom within about 1.3 times the sum of the covalent radii, which at a saddle can be a mere contact. Energies count from the surface before the step, with any arriving gas far away. An imaginary wavenumber is from DFT's curvature along a direction that the optimiser's model gave, so its size is a lower limit. Stiff vibrations are the harmonic ones above 1300 cm⁻¹, of the atoms around the reacting bonds alone. Bader's charges are left out where their basins were doubtful, and on a slab with covalent bonds between like atoms, where their signs can mislead. Löwdin's are on another scale, and are too positive by the electrons that their orbitals miss, as their mean shows. A slab's gap and edges are those of the whole thin slab at its k-points, surface states and underside included, so they aren't the material's own. Those points omit Γ, so they can overstate even the slab's gap, and serve only to compare states. Where a molecule has no bound empty level, its LUMO is a state of its box. The dipole is the whole cell's, and is positive where its positive end is on top.", "in_order": [{"state": "the surface before the step", "is": "a minimum", "stiff_vibrations_per_cm": [2015, 2043], "bonded_neighbours_Å": {"Ge4": "Ge8 2.43, Ge7 2.43, Ge16 2.43", "Ge8": "Ge4 2.43, Ge5 2.50, Ge20 2.57"}, "loewdin_charges_e": {"Ge4": 0.18, "Ge8": -0.08, "mean of all atoms": 0.03}, "gap_eV": {"r²SCAN+rVV10": 0.98, "HSE06-D3(BJ)": 1.33}, "band_edges_from_the_vacuum_eV": {"r²SCAN+rVV10": {"highest_filled": -5.0, "lowest_empty": -4.02}, "HSE06-D3(BJ)": {"highest_filled": -5.14, "lowest_empty": -3.81}}, "dipole_e_Å": -0.06}, {"state": "the arriving gas", "is": "a molecule of BCl₃", "lengths_Å": {"B83–Cl84": 1.74}, "bonded_neighbours_Å": {"B83": "Cl84 1.74, Cl85 1.74, Cl86 1.74", "Cl84": "B83 1.74"}, "loewdin_charges_e": {"B83": 0.2, "Cl84": 0.01, "mean of all atoms": 0.06}, "homo_lumo_gap_eV": {"r²SCAN+rVV10": 5.6, "HSE06-D3(BJ)": 6.52}}, {"state": "the adsorbed complex", "is": "a minimum off the path, the lowest that was found with the gas whole, which may lie at another site", "energy_eV": -0.35, "lengths_Å": {"B83–Cl84": 1.76, "Cl84–Ge4": 3.29, "Cl84–H73": 2.91}, "stiff_vibrations_per_cm": [2021, 2048], "bonded_neighbours_Å": {"Ge4": "Ge7 2.44, Ge8 2.44, Ge16 2.44", "H73": "Ge1 1.54", "B83": "Cl86 1.73, Cl85 1.73, Cl84 1.76", "Cl84": "B83 1.76"}, "loewdin_charges_e": {"Ge4": 0.18, "H73": -0.04, "B83": 0.18, "Cl84": 0.03, "mean of all atoms": 0.03}, "gap_eV": {"r²SCAN+rVV10": 1.09, "HSE06-D3(BJ)": 1.44}, "dipole_e_Å": 0.04}, {"state": "the path's start", "is": "a minimum", "energy_eV": -0.29, "lengths_Å": {"B83–Ge8": 3.27, "Cl84–Ge4": 4.05, "B83–Cl84": 1.75}}, {"state": "the saddle", "is": "a saddle", "energy_eV": -0.28, "lengths_Å": {"B83–Ge8": 2.97, "Cl84–Ge4": 4.09, "B83–Cl84": 1.76}, "angles_deg": {"Cl84–B83–Ge8": 90, "B83–Cl84–Ge4": 88}, "imaginary_wavenumber_per_cm": 43, "stiff_vibrations_per_cm": [2032, 2051], "bonded_neighbours_Å": {"Ge4": "Ge8 2.42, Ge7 2.42, Ge16 2.43", "Ge8": "Ge4 2.42, Ge5 2.49, Ge20 2.55", "B83": "Cl86 1.75, Cl85 1.75, Cl84 1.76", "Cl84": "B83 1.76"}, "loewdin_charges_e": {"Ge4": 0.2, "Ge8": -0.08, "B83": 0.14, "Cl84": -0.01, "mean of all atoms": 0.03}, "gap_eV": {"r²SCAN+rVV10": 0.93, "HSE06-D3(BJ)": 1.28}, "dipole_e_Å": -0.25}, {"state": "the path's end", "is": "a minimum", "energy_eV": -1.48, "lengths_Å": {"B83–Ge8": 2.07, "Cl84–Ge4": 2.21, "B83–Cl84": 3.94}, "stiff_vibrations_per_cm": [2049, 2071], "bonded_neighbours_Å": {"Ge4": "Cl84 2.21, Ge7 2.44, Ge16 2.44, Ge8 2.44", "Ge8": "B83 2.07, Ge5 2.44, Ge4 2.44, Ge20 2.46", "B83": "Cl86 1.74, Cl85 1.75, Ge8 2.07", "Cl84": "Ge4 2.21"}, "loewdin_charges_e": {"Ge4": 0.31, "Ge8": 0.07, "B83": 0.03, "Cl84": -0.29, "mean of all atoms": 0.03}, "gap_eV": {"r²SCAN+rVV10": 1.82, "HSE06-D3(BJ)": 2.25}, "dipole_e_Å": -0.21}]}, "structures": {"about": "Positions in Å of the reacting groups and the atoms that hold them, with the vacuum along +z. The slab is periodic in its plane, so two bonded atoms may be printed a cell apart. The minima and saddles are r²SCAN+rVV10's.", "the path's start": "Ge4 2.21 4.62 14.84; Ge5 5.94 4.33 15.20; Ge7 0.04 5.66 15.16; Ge8 4.09 5.95 15.60; Ge16 2.03 2.81 13.22; Ge20 3.95 7.01 13.29; B83 3.84 5.73 18.85; Cl84 3.45 4.04 18.66; Cl85 5.51 6.22 19.03; Cl86 2.56 6.90 19.03", "the saddle": "Ge4 2.20 4.60 14.85; Ge5 5.95 4.31 15.21; Ge7 0.04 5.66 15.16; Ge8 4.08 5.91 15.60; Ge16 2.03 2.81 13.21; Ge20 3.95 7.01 13.30; B83 3.99 6.08 18.57; Cl84 3.67 4.36 18.65; Cl85 5.64 6.65 18.73; Cl86 2.66 7.21 18.76", "the path's end": "Ge4 2.00 4.32 15.12; Ge5 6.01 4.24 15.19; Ge7 -0.04 5.66 15.18; Ge8 4.03 5.66 15.27; Ge16 2.00 2.81 13.20; Ge20 4.00 7.10 13.27; B83 4.01 6.42 17.19; Cl84 1.98 3.05 16.93; Cl85 5.50 6.55 18.10; Cl86 2.52 6.77 18.03"}, "notes_on_the_results": {"doubts": ["One of the potential's lowest adsorbed complexes reacted as DFT relaxed it, by this step or another, so there may be a way with no barrier, or a deeper well before the saddle."]}, "run_times": ["relaxations with the learned potential PET-MAD and D3(BJ) (82 atoms): 18 s on 8 vCPUs (Intel Xeon).", "search for the step's paths with the learned potential PET-MAD and D3(BJ), 2 runs (86 atoms): 1,986 to 2,449 s each on 16 vCPUs (AMD EPYC).", "r²SCAN+rVV10 relaxation in our DFT code, with the learned potential PET-MAD choosing the steps, 8 runs (82 to 86 atoms): 60 to 385 s each on 16 vCPUs (AMD EPYC, Intel Xeon).", "r²SCAN+rVV10 single point in our DFT code, with a search for lower electronic states, 11 runs (82 to 86 atoms): 142 to 388 s each on 16 vCPUs (AMD EPYC, Intel Xeon, Intel Xeon 6975P-C).", "r²SCAN+rVV10 relaxation of a molecule in our DFT code, with the learned potential PET-MAD choosing the steps (4 atoms): 14 s on 8 vCPUs (AMD EPYC).", "r²SCAN+rVV10 single point of a molecule in our DFT code, with a search for lower electronic states (4 atoms): 15 s on 8 vCPUs (AMD EPYC).", "r²SCAN+rVV10 search for saddles and their ends in our DFT code, with the learned potential PET-MAD choosing the steps, 2 runs (86 atoms): 4,050 to 5,074 s each on 16 vCPUs (Intel Xeon).", "search for the lowest product with the learned potential PET-MAD and D3(BJ) (86 atoms): 218 s on 16 vCPUs (AMD EPYC).", "rev-vdW-DF2 single point of a molecule in our DFT code, with a search for lower electronic states (4 atoms): 17 s on 8 vCPUs (AMD EPYC).", "RPBE single point of a molecule in our DFT code, with a search for lower electronic states (4 atoms): 9 s on 8 vCPUs (AMD EPYC).", "HSE06-D3(BJ) single point of a molecule in our DFT code, with a search for lower electronic states (4 atoms): 21 s on 8 vCPUs (AMD EPYC).", "rev-vdW-DF2 single point in our DFT code, with a search for lower electronic states, 3 runs (82 to 86 atoms): 96 to 214 s each on 16 vCPUs (AMD EPYC, Intel Xeon).", "RPBE single point in our DFT code, with a search for lower electronic states, 3 runs (82 to 86 atoms): 79 to 103 s each on 16 vCPUs (AMD EPYC).", "HSE06-D3(BJ) single point in our DFT code, with a search for lower electronic states (82 atoms): 23 s on one H200.", "HSE06-D3(BJ) single point in our DFT code, with a search for lower electronic states, 2 runs (86 atoms): 25 to 28 s each on one H100.", "r²SCAN+rVV10 force constants by finite differences in our DFT code, 6 runs (82 to 86 atoms): 478 to 2,002 s each on 16 vCPUs (AMD EPYC, Intel Xeon).", "r²SCAN+rVV10 force constants by finite differences in our DFT code (4 atoms): 60 s on 8 vCPUs (AMD EPYC).", "rev-vdW-DF2 single points on 3 structures in our DFT code, with a search for lower electronic states (86 atoms): 571 s on 16 vCPUs (AMD EPYC).", "RPBE single points on 3 structures in our DFT code, with a search for lower electronic states (86 atoms): 273 s on 16 vCPUs (AMD EPYC).", "HSE06-D3(BJ) single points on 3 structures in our DFT code, with a search for lower electronic states (86 atoms): 96 s on one H100.", "single points of a molecule or a capped cluster in HSE06-D3(BJ), ωB97M-V, r²SCAN+rVV10, in a triple-zeta basis, in our DFT code, 5 runs (4 to 22 atoms): 8 to 102 s each on 8 vCPUs (AMD EPYC, AMD EPYC 9755, Intel Xeon)."]}